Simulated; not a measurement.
{"formula": "CaMn6SiO12", "space_group": "I4_1/acd", "property": "band gap", "method": {"name": "HSE06, without phonons or spin–orbit coupling", "program": "dft", "known_error": "In our tests on 44 magnetic insulators of 3d metals, HSE06 missed the measured gap, mostly an edge of absorption, by 0.7 eV on average, and was usually too wide."}, "notes": ["The least direct gap is taken within one spin.", "HSE06's band edges were sought on its k-mesh, at points where the ground state's bands lie at or near their edges, and where its own levels pointed to a narrower gap. So a place that symmetry doesn't fix is usually taken from those bands, and is only rough.", "Coordinates of k are in the reciprocal axes of the conventional cell.", "The remaining notes are on the crystal's structure and ground state.", "r²SCAN+U can choose the wrong magnetic order, or give one to a crystal that really has none."], "structure": {"origin_choice": 2, "cell": {"a": 9.495, "c": 18.913}, "sites": [["Ca", "8b", 0, 0.25, 0.125], ["Mn", "16c", 0, 0, 0], ["Mn", "16e", 0.0282, 0, 0.25], ["Mn", "16f", 0.2373, 0.4873, 0.125], ["Si", "8a", 0, 0.25, 0.375], ["O", "32g", 0.0818, 0.1376, 0.9247], ["O", "32g", 0.1161, 0.0958, 0.698], ["O", "32g", 0.1416, 0.0798, 0.0566]], "relaxed_in": "r²SCAN+U (U = 1.7 eV on Mn)", "starting_structure": "a measured one from the Crystallography Open Database"}, "values": {"band_gap_eV": 2.19, "gap_type": "indirect", "valence_top_at": "Γ", "conduction_bottom_at": "near k = (0.43, 0.43, 0)", "least_direct_gap_eV": 2.31, "least_direct_gap_at": "Γ", "sizes_of_the_largest_moments_within_atomic_spheres_μB": {"Mn": 3.4}}, "ground_state": {"method": "r²SCAN+U", "program": "dft", "energy_above_hull_meV_per_atom": 0, "band_gap_eV": 0.79, "magnetic_order": "ferromagnetic"}, "notes_on_the_results": {"notes": ["Both edges belong to the majority spin.", "The remaining notes are on the crystal's structure and ground state.", "The gap depends on the magnetic order: on the k-points of the final runs in r²SCAN+U, an order with opposed spins at +19.2 meV per Mn has a gap about 0.4 eV wider than the given order's."]}, "run_times": {"this_property": ["HSE06 single point with band energies (80 atoms, 9 k-points, bands at 3 k-points, spin-polarised): 3.3 min on 32 vCPUs (AMD EPYC)."]}}